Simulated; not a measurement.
{"material": "amorphous Al₄₉La₃₄Ba₁₇ oxide", "nominal_atomic_percent": {"Al": 20.29, "Ba": 7.04, "La": 14.08, "O": 58.59}, "how_its_cells_were_made": "The learned potential PET-MAD-S 1.6 cooled 6 melts of about 99 atoms (starting temperature 3800 to 4300 K) at 83 to 95 K/ps, with its pressure corrected to DFT's, to 45% of their starting temperature, and then to 300 K in a few ps. VASP, in r²SCAN+rVV10 without spin, then relaxed each glass's atoms and volume at 0 K. Springs kept the hot anions from pairing. So fast a quench leaves more disorder than a real glass has, and the composition may really crystallise or unmix.", "cell": "Number 4 of 6. One cell's values scatter about the glass's.", "atoms_in_the_cell": {"Al": 20, "Ba": 7, "La": 14, "O": 58}, "structure": {"method": "A learned potential's quench, last relaxed in r²SCAN+rVV10 by our DFT code.", "cubic_cell_side_angstrom": 11.478, "positions_angstrom": {"Al": [[6.53, 4.54, 4.44], [1.89, 7.3, 2.14], [7.27, 11.31, 9.47], [11.39, 5.31, 2.53], [9.44, 11.33, 2.29], [9.46, 9.17, 4.51], [1.3, 5.49, 11.43], [2.72, 10.13, 1.56], [3.22, 9.02, 4.37], [5.22, 7.95, 9.4], [7.52, 0.09, 4.8], [1.12, 3.39, 4.82], [4.01, 3.68, 6.66], [1.02, 0.04, 10.63], [7.87, 7.19, 2.93], [0.52, 8.59, 6.29], [9.6, 1.14, 11.06], [8.01, 7.76, 9.09], [5.57, 2.07, 8.5], [3.04, 5.58, 9.13]], "Ba": [[4.32, 2.08, 3.93], [1.06, 2.24, 1.58], [2.7, 6.28, 5.73], [0.1, 0.38, 5.04], [5.06, 6.6, 1.25], [4.16, 10.86, 6.94], [1.23, 2.54, 8.44]], "La": [[9.0, 5.07, 0.26], [6.31, 5.02, 9.33], [2.03, 8.6, 9.69], [8.94, 2.71, 3.56], [6.86, 7.91, 5.89], [5.56, 10.48, 2.79], [10.81, 8.58, 0.71], [9.13, 2.52, 7.34], [10.09, 10.25, 8.38], [4.29, 0.09, 10.75], [6.48, 2.37, 0.74], [10.06, 5.46, 5.39], [7.67, 9.25, 0.27], [10.82, 6.52, 8.56]], "O": [[1.01, 4.81, 3.81], [7.7, 9.69, 8.99], [8.74, 7.07, 1.4], [1.71, 8.77, 1.17], [4.17, 6.63, 10.02], [8.62, 1.23, 5.45], [4.1, 4.76, 8.01], [8.92, 7.69, 7.51], [10.9, 3.08, 5.23], [2.51, 6.02, 1.12], [2.01, 4.55, 10.13], [6.81, 8.54, 2.41], [2.06, 9.15, 5.67], [9.38, 8.29, 10.28], [6.92, 3.12, 8.17], [4.25, 9.37, 9.18], [2.3, 3.7, 6.13], [6.25, 7.32, 8.09], [0.19, 7.03, 2.43], [4.82, 1.03, 1.61], [11.35, 1.37, 10.75], [4.99, 4.32, 5.33], [5.94, 0.36, 8.51], [9.44, 11.09, 0.55], [2.01, 6.71, 8.3], [7.83, 0.26, 2.97], [5.12, 2.38, 10.19], [1.79, 2.02, 3.98], [2.04, 11.46, 0.63], [0.44, 6.88, 10.76], [6.71, 4.68, 0.15], [9.76, 4.84, 2.95], [8.45, 5.91, 9.57], [6.67, 11.31, 11.14], [4.81, 8.91, 5.12], [8.02, 4.25, 5.37], [3.02, 7.57, 3.42], [4.3, 2.08, 7.25], [0.22, 6.89, 6.1], [4.3, 9.72, 0.87], [7.96, 9.9, 5.15], [0.19, 10.01, 10.41], [10.67, 9.54, 5.69], [8.88, 2.51, 0.45], [10.52, 1.13, 2.75], [6.55, 7.73, 10.54], [6.65, 6.18, 3.75], [0.09, 4.61, 0.9], [5.79, 0.22, 4.87], [2.27, 0.22, 9.4], [6.58, 3.35, 3.1], [10.48, 4.42, 7.7], [3.09, 10.4, 3.27], [0.42, 8.86, 8.01], [9.91, 9.77, 2.92], [8.87, 7.52, 4.36], [10.87, 0.83, 7.53], [8.76, 0.79, 9.51]]}}, "density": {"method": "The volume that VASP's r²SCAN+rVV10 gave after the learned potential's quench.", "known_error": "It was 4% from the measured density (root mean square) in 45 oxide glasses and dense films.", "g_per_cm3": 4.8}, "thermal_conductivity": {"method": "Calculated by the harmonic theory of Allen and Feldman, in r²SCAN+rVV10 without spin, by our plane-wave PAW DFT code. That relaxed the cell's atoms again at its volume, to 0.003 eV/Å, and found its force constants by perturbation theory, at 500 eV and Γ. They were interpolated to 4×4×4 wavevectors, with the long-ranged forces of the Born charges. A mode's diffusivity sums its couplings to the others by the heat flux, and we gave that sum's delta function a Gaussian's standard deviation of 1.1 meV, which is four spacings of the lower half of the modes. The modes have Bose–Einstein statistics, and the structure is frozen at every temperature. Anharmonicity, the long free paths of sound waves, any electrons' heat and a film's interfaces are left out.", "known_error": "It usually reads low, and it failed its check on films. For about 55 bulk oxide glasses at room temperature, it gave a median 0.8 of the measured value, and 0.65 to 1.1 for eight in ten. About a quarter of those were measured as diffusivities, which we multiplied by our own heat capacities. For 19 oxide and nitride films the median was 0.8 too, but that range was 0.5 to 1.6, and it predicted the changes between one laboratory's films no better than assuming none. In–Zn and In–Ga–Zn oxides read 0.45 to 0.75, and no oxide of Hf or Zr could be checked. Other temperatures are nearly unchecked, and the cold values can be much lower still, as Si₃N₄'s was at 100 K.", "at_300_k_w_per_m_k": 0.656, "along_x_y_and_z_at_300_k_w_per_m_k": [0.679, 0.629, 0.659], "by_temperature_w_per_m_k": {"100 K": 0.338, "150 K": 0.464, "200 K": 0.552, "250 K": 0.613, "300 K": 0.656, "400 K": 0.709, "500 K": 0.738, "600 K": 0.756}}, "dielectric_response": {"method": "Perturbation theory in r²SCAN+rVV10 by our DFT code, on a shifted 2×2×2 mesh, with the ions' part from the harmonic modes at Γ. One soft mode can dominate that part in a cell.", "known_error": "These weren't themselves checked against measurements. In 356 oxide cells both constants were a median 2% above those of a method in VASP, whose static constant erred by about 25% against measured oxides. That one was 1.6 to 1.8 times too high for five of nine films with much La or Zr, and only 0.4 to 0.6 of the four highest measured constants, those of Nb₂O₅, SrTa₂O₆, LaLuO₃ and a bismuth borate.", "electronic_dielectric_constant": 3.37, "static_dielectric_constant": 14.4, "mean_born_charges_e": {"Al": 2.57, "Ba": 2.68, "La": 3.88, "O": -2.15}}, "run_times": ["r²SCAN+rVV10 relaxation, perturbation theory with a field and Allen–Feldman sums in our DFT code (99 atoms): 498 s on 16 vCPUs (AMD EPYC)."]}